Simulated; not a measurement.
{"title": "Cl* + H* → HCl(g), at neighbouring atoms of two dimers in one row (Ge–Cl and Ge–H) on otherwise H-covered Si(001)-2×1, with its top layer of Ge", "sort": "recombinative desorption", "process": "epitaxy on Si from the vapour, or its doping, pretreatment or contamination", "equation": "Cl* + H* → HCl(g)", "surface": "H-covered Si(001)-2×1, with its top layer of Ge: rows of dimers, eight to a cell. Each dangling bond bears H, except at the reacting site. The site is neighbouring atoms of two dimers in one row (Ge and Ge), of which the first bears Cl and the second H. In the equation, * marks a group on the surface.", "series": [{"series": "recombinative desorption, as the top layers change (reaction: Cl* + H* → HCl(g); crystal: Si; face: (001)-2×1; cover of the other sites: H; site: neighbouring atoms of two dimers in one row)", "what_changes": "the top layers", "here": "with its top layer of Ge, at neighbouring atoms of two dimers in one row (Ge–Cl and Ge–H)"}, {"series": "recombinative desorption, as the reaction changes (crystal: Si; face: (001)-2×1; cover of the other sites: H; site: neighbouring atoms of two dimers in one row; top layers: with its top layer of Ge)", "what_changes": "the reaction", "here": "Cl* + H* → HCl(g), at neighbouring atoms of two dimers in one row (Ge–Cl and Ge–H)"}, {"series": "recombinative desorption, as the site changes (reaction: Cl* + H* → HCl(g); crystal: Si; face: (001)-2×1; cover of the other sites: H; top layers: with its top layer of Ge)", "what_changes": "the site", "here": "at neighbouring atoms of two dimers in one row (Ge–Cl and Ge–H)"}, {"series": "recombinative desorption, as the cover of the other sites changes (reaction: Cl* + H* → HCl(g); crystal: Si; face: (001)-2×1; top layers: with its top layer of Ge; at neighbouring atoms of two dimers in one row (Ge–Cl and Ge–H))", "what_changes": "the cover of the other sites", "here": "H"}], "method": {"slab": "The slab has 7 atomic layers, and was built at the bulk's r²SCAN+rVV10 lattice constants. Its lowest two layers are held, as is the underside's ending of H. The top's reconstruction and cover were chosen, and weren't tested against others. For this record DFT relaxed all but the 64 held atoms of the slab's 160 (Ge₁₆Si₉₆H₄₇Cl), in a periodic cell of 15.37 by 15.37 Å at 90° (2.36 nm²) that is 25 Å high.", "dft": "Plane-wave PAW DFT in our DFT code, with a cutoff of 510 eV (around which the plane waves fade out), the single k-point (0.25, 0.25), Gaussian smearing of 0.02 eV and a dipole correction. Each gas is one molecule in a box, at the same cutoff. Structures were converged on r²SCAN+rVV10's own forces, to 0.03 eV/Å unless a doubt says otherwise, by our optimiser, in which a learned potential only chooses the next point. Each energy is then a single point with a search for lower electronic states, magnetic ones included. The values in HSE06-D3(BJ), rev-vdW-DF2 and RPBE are such single points on r²SCAN+rVV10's structures, and not those methods' own minima or saddles. RPBE has no dispersion term, so can put a state that dispersion binds, as it does a large adsorbed molecule, far too high.", "search": "Paths were searched with the potential PET-MAD (PET-MAD-S 1.6, learned from r²SCAN without spin), with D3(BJ) added. From 1 choice of reacting atoms it relaxed 283 poses with the bonds half made, tried to climb from 1 of them to saddles, and drove the bonds from 30 other starts, and found 31 paths, repeats included. 2 of the lowest paths were then tried in DFT. A path, or another reaction altogether, may exist.", "zero_point_terms": "They are harmonic, from the vibrations of 11 atoms at and around the reacting bonds, with all the others held. Each is for r²SCAN+rVV10's own states, and needn't suit a method whose value is between others."}, "known_errors": ["This sort of step missed our check against measurements. Against 6 measured barriers to the desorption of H₂ from Si, Ge and diamond, and of HCl and HBr from Ge, with zero-point terms added and the lowest of our mechanisms for each, r²SCAN+rVV10 was off by 0.33 eV on average (15% of their mean size), and too high in 4. On the same structures the error was 0.34 eV (15%) in HSE06-D3(BJ), 0.43 eV (19%) in rev-vdW-DF2, 0.49 eV (21%) in RPBE. Of 8 differences over 0.3 eV between those cases, r²SCAN+rVV10 had the right sign in 8, and was off by 0.63 eV (39%) on average. Most of the references rest on desorption peaks with an assumed prefactor, and are uncertain by about 15%. The largest misses, on diamond, are each for one mechanism. ", "In 94 random steps of this kind, a second search with two to four times the tries found a path more than 0.1 eV lower, or one with no barrier, in 6, where barriers averaged 1.0 eV. Six slower ones hadn't ended, and neither search can find a mechanism that wasn't among its routes.", "On our structures, mostly of non-metals, VASP's single points repeated 133 of r²SCAN+rVV10's barriers to 0.008 eV on average (1% of their mean size), and 159 reaction energies to 0.012 eV (1%). A finer k-mesh moved such values by under 0.01 eV on average (under 1%), and by 0.17 eV at most.", "Energies are electronic ones, extrapolated to no smearing, with no zero-point, thermal or entropy terms and no spin–orbit coupling. They hold for this slab and coverage, and the slab's size wasn't varied for this case."], "reacting_bonds": {"where_the_product's_search_began": "the two groups join and leave", "bonds_to_form": ["Cl160–H159"], "bonds_to_break": ["Ge15–H159"], "bonds_free_to_break_or_stay": ["Ge11–Cl160"]}, "outcome": "No path for this step was found, so the barrier is unknown. One search ended thus: “The path has a hump, at which no saddle was found.” The product is the lowest that a separate search with the potential found, relaxed by DFT.", "values": [{"quantity": "barrier", "definition": "No path was found.", "eV": null}, {"quantity": "reaction energy", "definition": "The energy of the products apart less that of the surface before the step. It's negative where the step releases energy. The surface after is the lowest of 3 relaxed forms.", "eV": {"r²SCAN+rVV10": 2.41, "HSE06-D3(BJ)": 2.44, "rev-vdW-DF2": 2.24, "RPBE": 1.92}, "agreement": "The slab's 3 methods with dispersion agree on the sign, and span 0.20 eV, or 8% of r²SCAN+rVV10's value. RPBE, without dispersion, has the same sign as r²SCAN+rVV10.", "zero_point_term_to_add_eV": {"r²SCAN+rVV10": -0.06}}], "states": {"about": "All of these are r²SCAN+rVV10's, unless a key names another method. An atom's number is its place in the cell, and a bonded neighbour is any atom within about 1.3 times the sum of the covalent radii, which at a saddle can be a mere contact. Energies count from the surface before the step, with any arriving gas far away. Stiff vibrations are the harmonic ones above 1300 cm⁻¹, of the atoms around the reacting bonds alone. Bader's charges are left out where their basins were doubtful, and on a slab with covalent bonds between like atoms, where their signs can mislead. Löwdin's are on another scale, and are too positive by the electrons that their orbitals miss, as their mean shows. Atoms' moments are Hirshfeld's. A slab's gap and edges are those of the whole thin slab at its k-points, surface states and underside included, so they aren't the material's own. Those points omit Γ, so they can overstate even the slab's gap, and serve only to compare states. Where a molecule has no bound empty level, its LUMO is a state of its box. The dipole is the whole cell's, and is positive where its positive end is on top.", "in_order": [{"state": "the surface before the step", "is": "a minimum", "energy_eV": 0.0, "lengths_Å": {"Cl160–H159": 3.88, "Ge15–H159": 1.53, "Ge11–Cl160": 2.19}, "stiff_vibrations_per_cm": [2069, 2078, 2081], "bonded_neighbours_Å": {"Ge11": "Cl160 2.19, Si23 2.38, Si27 2.38, Ge12 2.50", "Ge15": "H159 1.53, Si27 2.38, Si31 2.38, Ge16 2.49", "H159": "Ge15 1.53", "Cl160": "Ge11 2.19"}, "loewdin_charges_e": {"Ge11": 0.27, "Ge15": 0.06, "H159": 0.0, "Cl160": -0.28, "mean of all atoms": 0.04}, "gap_eV": {"r²SCAN+rVV10": 1.98, "HSE06-D3(BJ)": 2.44}, "band_edges_from_the_vacuum_eV": {"r²SCAN+rVV10": {"highest_filled": -5.45, "lowest_empty": -3.47}, "HSE06-D3(BJ)": {"highest_filled": -5.68, "lowest_empty": -3.24}}, "dipole_e_Å": 0.03}, {"state": "the surface after the step", "is": "a minimum", "stiff_vibrations_per_cm": [2063, 2067], "bonded_neighbours_Å": {"Ge11": "Si27 2.38, Si23 2.38, Ge12 2.51", "Ge15": "Si27 2.38, Si31 2.38, Ge16 2.51"}, "loewdin_charges_e": {"Ge11": -0.02, "Ge15": -0.02, "mean of all atoms": 0.04}, "moments_muB": {"cell": 0.0, "Ge15": 0.51, "Ge11": -0.51}, "gap_eV": {"r²SCAN+rVV10": 1.04, "HSE06-D3(BJ)": 1.39}, "band_edges_from_the_vacuum_eV": {"r²SCAN+rVV10": {"highest_filled": -5.11, "lowest_empty": -4.07}, "HSE06-D3(BJ)": {"highest_filled": -5.26, "lowest_empty": -3.87}}, "dipole_e_Å": 0.22}, {"state": "the leaving gas", "is": "a molecule of HCl", "lengths_Å": {"Cl160–H159": 1.28}, "stiff_vibrations_per_cm": [2975], "bonded_neighbours_Å": {"H159": "Cl160 1.28", "Cl160": "H159 1.28"}, "loewdin_charges_e": {"H159": 0.28, "Cl160": -0.19, "mean of all atoms": 0.05}, "homo_lumo_gap_eV": {"r²SCAN+rVV10": 7.77, "HSE06-D3(BJ)": 8.29}}]}, "structures": {"about": "Positions in Å of the reacting groups and the atoms that hold them, with the vacuum along +z. The slab is periodic in its plane, so two bonded atoms may be printed a cell apart. The minima and saddles are r²SCAN+rVV10's.", "the surface before the step": "Ge11 8.39 7.69 14.96; Ge12 10.88 7.69 15.04; Ge15 8.37 11.54 15.05; Ge16 10.86 11.53 15.04; Si23 7.78 5.74 13.75; Si27 7.77 9.64 13.75; Si31 7.79 13.45 13.76; H159 7.79 11.53 16.47; Cl160 7.52 7.69 16.98", "the surface after the step": "Ge11 8.37 7.68 15.02; Ge12 10.88 7.68 15.04; Ge15 8.37 11.54 15.02; Ge16 10.88 11.54 15.04; Si23 7.78 5.76 13.75; Si27 7.75 9.61 13.78; Si31 7.78 13.46 13.75"}, "run_times": ["relaxations with the learned potential PET-MAD and D3(BJ) (160 atoms): 37 s on 8 vCPUs (AMD EPYC).", "search for the step's paths with the learned potential PET-MAD and D3(BJ), 2 runs (160 atoms): 1,451 to 3,118 s each on 16 vCPUs (AMD EPYC).", "r²SCAN+rVV10 relaxation in our DFT code, with the learned potential PET-MAD choosing the steps, 4 runs (158 to 160 atoms): 50 to 207 s each on 16 vCPUs (AMD EPYC).", "r²SCAN+rVV10 single point in our DFT code, with a search for lower electronic states, 5 runs (158 to 160 atoms): 121 to 285 s each on 16 vCPUs (AMD EPYC).", "r²SCAN+rVV10 search for saddles and their ends in our DFT code, with the learned potential PET-MAD choosing the steps, 2 runs (160 atoms): 13,048 to 13,987 s each on 16 vCPUs (AMD EPYC).", "search for the lowest product with the learned potential PET-MAD and D3(BJ) (160 atoms): 186 s on 16 vCPUs (AMD EPYC).", "r²SCAN+rVV10 relaxation of a molecule in our DFT code, with the learned potential PET-MAD choosing the steps (2 atoms): 22 s on 8 vCPUs (AMD EPYC).", "r²SCAN+rVV10 single point of a molecule in our DFT code, with a search for lower electronic states (2 atoms): 24 s on 8 vCPUs (Intel Xeon).", "rev-vdW-DF2 single point of a molecule in our DFT code, with a search for lower electronic states (2 atoms): 19 s on 8 vCPUs (Intel Xeon).", "RPBE single point of a molecule in our DFT code, with a search for lower electronic states (2 atoms): 7 s on 8 vCPUs (AMD EPYC).", "HSE06-D3(BJ) single point of a molecule in our DFT code, with a search for lower electronic states (2 atoms): 22 s on 8 vCPUs (Intel Xeon).", "rev-vdW-DF2 single point in our DFT code, with a search for lower electronic states, 2 runs (158 to 160 atoms): 100 to 208 s each on 16 vCPUs (AMD EPYC).", "RPBE single point in our DFT code, with a search for lower electronic states, 2 runs (158 to 160 atoms): 92 to 141 s each on 16 vCPUs (AMD EPYC).", "HSE06-D3(BJ) single point in our DFT code, with a search for lower electronic states (160 atoms): 23 s on one H200.", "HSE06-D3(BJ) single point in our DFT code, with a search for lower electronic states (158 atoms): 28 s on one H100.", "r²SCAN+rVV10 force constants by finite differences in our DFT code, 2 runs (158 to 160 atoms): 902 to 3,669 s each on 16 vCPUs (AMD EPYC, Intel Xeon).", "r²SCAN+rVV10 force constants by finite differences in our DFT code (2 atoms): 22 s on 8 vCPUs (AMD EPYC)."]}